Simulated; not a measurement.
{"formula": "MgPSeS2", "space_group": "C2/m", "property": "point defect", "of": {"defect": "Mg vacancy"}, "method": {"name": "HSE06 supercell at one k-point, with the atoms held where r²SCAN+rVV10 left them after a search in PBEsol, and corrected for its size", "program": "VASP 6.6.1, with our DFT code for the band gap and the permittivities, and pydefect 0.10.1 for the correction"}, "notes": ["Charges from +2 to −2 were calculated, in a supercell of 50 atoms whose images lie 10.6 Å apart. There, at one mean-value k-point, away from Γ, VASP relaxed 18 defect structures with PBEsol, and then, with r²SCAN+rVV10, the best at each charge that the defect held. A relaxation stops, often at its first step in the second functional, once it is predicted to gain under 4 meV more in the first or 8 meV in the second, and that gain is counted. One that runs out of steps may have up to 50 meV left. The size correction (after Kumagai and Oba) uses a static permittivity of 4.5 to 9.5 by axis.", "The remaining notes are on the crystal's structure and ground state.", "The gap in r²SCAN+rVV10 is typically 20 to 30% too narrow, by our tests."], "caution": "Some of these results are doubtful; see the notes after them.", "structure": {"cell": {"a": 6.222, "b": 10.607, "c": 6.987, "beta": 106.26}, "sites": [["Mg", "4g", 0, 0.1696, 0], ["P", "4i", 0.4397, 0, 0.836], ["Se", "4i", 0.2545, 0, 0.2606], ["S", "8j", 0.2409, 0.3385, 0.239]], "relaxed_in": "r²SCAN+rVV10", "starting_structure": "a calculated one from the Open Quantum Materials Database"}, "values": {"stable_charges": null, "transition_levels": null}, "ground_state": {"method": "r²SCAN+rVV10", "program": "our DFT code", "energy_above_hull_meV_per_atom": 5, "magnetic_order": "none"}, "notes_on_the_results": {"notes": ["VASP then ran HSE06 on five of the defect's structures and on the perfect cell, with the atoms held. Those are the states that were stable in r²SCAN or might become so, and the hybrid hasn't tested any other charge. The valence-band top is the perfect cell's highest level, moved by r²SCAN's step from its k-point to the true top, and the gap of 3.4 eV is HSE06's by our DFT code.", "Its levels in HSE06 aren't settled, since not every run finished soundly.", "Counting from the valence-band top, the study from r²SCAN+rVV10's energies, in the same gap, has (+2/+1) at 0.09 eV; (+1/0) at 0.57 eV; (0/−1) at 0.84 eV; (−1/−2) at 1.22 eV.", "These further numbers aren't settled. By HSE06's own states, at +2, +1, 0 and −2, (+1/0) lies 0.38 eV above the valence-band top, and (0/−2) lies 1.09 eV above the valence-band top."], "on_the_method": {"known_error": "This sort of defect wasn't checked systematically, but donors' levels deeper than 0.1 eV were 0.3 eV from measured ones on average, and anion vacancies' 0.5 eV."}}, "run_times": {"this_property": ["Our DFT code, r²SCAN single point, 2 runs (10 atoms): 9 s (45 k-points) and 19 s (180 k-points) on 4 vCPUs (AMD EPYC).", "Our DFT code, r²SCAN single point with band energies (10 atoms, 45 k-points, bands at 99 k-points): 7 s on 16 vCPUs (AMD EPYC).", "Our DFT code, r²SCAN single point with band energies, 2 runs (10 atoms, 45 k-points): 10 s (bands at 11 k-points) and 13 s (bands at 33 k-points) on 4 vCPUs (AMD EPYC).", "Our DFT code, HSE06 single point with band energies (10 atoms, 45 k-points, bands at 3 k-points): 38 s on 16 vCPUs (AMD EPYC).", "Our DFT code, r²SCAN single point with band energies (10 atoms, 100 k-points, bands at 4 k-points): 13 s on 4 vCPUs (Intel Xeon).", "Our DFT code, r²SCAN DFPT Γ-point phonons, permittivity and Born charges with their ground state (10 atoms, 84 k-points, further k-points of its own for the field's response): 57 s on 16 vCPUs (Intel Xeon).", "pydefect, finite-size charge corrections, 20 runs: 2 to 3 s each on 4 vCPUs, summing to 46 s.", "Its runs, timed or not, include those on the perfect crystal, and the semilocal search for the defect's structures."]}}